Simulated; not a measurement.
{"formula": "Cs2TlGe2I7", "space_group": "C2/m", "property": "electric field gradients and quadrupole couplings", "method": {"name": "r²SCAN+rVV10", "program": "dft", "known_error": "In our tests on 74 crystals, 83 quadrupole couplings of various elements lay typically 10% from the measured ones, and within 25% four times in five, though small ones can be far off."}, "notes": ["The gradients are for atoms at rest. Vzz is the tensor's principal value of largest size. A coupling is the size of eQVzz/h, for the isotope's tabulated quadrupole moment Q (Stone, IAEA, INDC(NDS)-0833, 2021). A site's number counts its element's sites in the structure's order.", "Spin–orbit coupling is left out, which can move the gradients at and beside Tl and I. In our tests it moved some heavy elements' by next to nothing, and Bi's in Bi₂Se₃ by over half.", "We haven't compared a gradient at Tl with measurement, so the known error doesn't cover it.", "The remaining notes are on the crystal's structure and ground state.", "Without spin–orbit coupling, the gap in r²SCAN+rVV10 of a halide of Tl or Pb is typically about 10% too narrow.", "With spin–orbit coupling a gap in r²SCAN+rVV10 is usually too narrow, so it needn't be nearer the real one than the gap without."], "values": {"sites": {"Cs": {"Vzz_1e21_V_per_m2": -1.24, "asymmetry": 0.24, "isotope": "133Cs", "quadrupole_coupling_size_MHz": 0.103, "highest_NQR_line_MHz": 0.022}, "Tl": {"Vzz_1e21_V_per_m2": -0.33, "asymmetry": 0.57}, "Ge": {"Vzz_1e21_V_per_m2": 1.14, "asymmetry": 0.39, "isotope": "73Ge", "quadrupole_coupling_size_MHz": 5.39, "highest_NQR_line_MHz": 0.888}, "I1": {"Vzz_1e21_V_per_m2": 39.5, "asymmetry": 0.01, "Vzz_axis": "towards a neighbouring Ge", "isotope": "127I", "quadrupole_coupling_size_MHz": 656, "highest_NQR_line_MHz": 197}, "I2": {"Vzz_1e21_V_per_m2": 26.9, "asymmetry": 0.0, "Vzz_axis": "towards a neighbouring Ge", "isotope": "127I", "quadrupole_coupling_size_MHz": 447, "highest_NQR_line_MHz": 134}, "I3": {"Vzz_1e21_V_per_m2": 45.1, "asymmetry": 0.06, "Vzz_axis": "towards a neighbouring Ge", "isotope": "127I", "quadrupole_coupling_size_MHz": 750, "highest_NQR_line_MHz": 225}}}, "structure": {"cell": {"a": 8.27, "b": 8.223, "c": 15.634, "beta": 104.53}, "sites": [["Cs", "4i", 0.1746, 0, 0.3572], ["Tl", "2a", 0, 0, 0], ["Ge", "4i", 0.3889, 0, 0.8036], ["I", "2b", 0, 0.5, 0], ["I", "4i", 0.3056, 0, 0.6085], ["I", "8j", 0.1639, 0.2493, 0.8178]], "relaxed_in": "r²SCAN+rVV10", "starting_structure": "a calculated one from the Alexandria database"}, "ground_state": {"method": "r²SCAN+rVV10", "program": "dft", "energy_above_hull_meV_per_atom": 50, "magnetic_order": "none"}, "notes_on_the_results": {"notes": ["By Löwdin's projections, I1's p orbital along the axis of Vzz holds 1.53 electrons, and the two across it 1.87 each on average; I2's p orbital along the axis of Vzz holds 1.62 electrons, and the two across it 1.86 each on average; I3's p orbital along the axis of Vzz holds 1.49 electrons, and the two across it 1.85 each on average. These counts move charge from anions to cations, so they compare only between sites with like neighbours, and to about 0.03 electron. In our tests such counts followed large changes of a gradient, but not always those of about 10%."]}, "run_times": {"this_property": ["r²SCAN+rVV10 single point with electric field gradients (12 atoms, 96 k-points): 19 s on 16 vCPUs (Intel Xeon).", "r²SCAN+rVV10 single point (12 atoms, 96 k-points): 20 s on 16 vCPUs (Intel Xeon).", "Together these used 10 vCPU-minutes."]}}